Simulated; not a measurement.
{"formula": "Hf2AlBi3", "space_group": "P-4m2", "property": "optical response and colour of a metal", "method": {"name": "r²SCAN", "program": "dft", "known_error": "In our tests on 21 metals, its reflectance near 633 nm missed the measured one by 4 percentage points in the median, but by 19 to 28 in copper, TiN and AuAl₂, and in an earlier test by 38 in VN."}, "notes": ["The spectrum is that of independent particles, without local fields or spin–orbit coupling. The free electrons' damping isn't calculated, but taken as 0.1 eV. The transitions between bands are smeared by 0.1 eV, and their lifetimes, which would smooth peaks and dips, are left out.", "A reflectance is a flat surface's at normal incidence, and the colour is that of its mirror reflection in daylight. They and ε are means over polarisations. The film is free-standing and has that mean ε, and the sunlight is AM1.5G. The sphere is far smaller than the wavelength, and a value for a range is a mean over photon energy. The dip is the lowest clear local minimum from 390 to 750 nm, and its place is only rough.", "The lowest plasmon is taken as the first energy at which ε₁ rises through zero with an ε₂ under 2, or under 5 if that zero is sharp. The strongest peak of energy loss can lie far higher. Over 8 eV ε₁ often grazes zero, so the plasmon can be many eV wide, and another zero could have counted. Its energy hasn't been tested against measurement."], "values": {"unscreened_plasma_energy_of_free_electrons_eV": 3.77, "least_unscreened_plasma_energy_over_polarisations_eV": 2.2, "polarisation_of_plasmon_and_onset": "across c", "lowest_plasmon_eV": 16.43, "interband_onset_eV": null, "reflectance_percent": {"450 nm": 50, "550 nm": 50, "633 nm": 46, "650 nm": 46}, "permittivity_at_633_nm": {"ε1": 13, "ε2": 17}, "dip_in_reflectance": {"wavelength_nm": 690, "reflectance_percent": 46}, "interband_ε2": {"0.5 eV": 44, "0.75 eV": 25, "1 eV": 22, "1.25 eV": 17, "1.5 eV": 17, "2 eV": 17, "3 eV": 22, "5 eV": 11}, "colour_CIELAB": {"L*": 76, "a*": -3, "b*": -1, "C*": 4}, "sunlight_absorbed_by_an_opaque_piece_percent": 48, "daylight_through_a_10_nm_film_percent": 20, "width_of_hyperbolic_range_eV": 0.0, "absorption_of_a_small_sphere_in_water_um2_per_um3": {"400 to 700 nm": 8.9, "700 to 1350 nm": 5.3}, "mean_interband_ε2_from_800_to_2500_nm": 23}, "structure": {"cell": {"a": 4.041, "c": 8.866}, "sites": [["Hf", "2g", 0, 0.5, 0.2595], ["Al", "1a", 0, 0, 0], ["Bi", "1b", 0.5, 0.5, 0], ["Bi", "2g", 0, 0.5, 0.6196]], "relaxed_in": "r²SCAN", "starting_structure": "a calculated one from the Alexandria database"}, "ground_state": {"method": "r²SCAN", "program": "dft", "energy_above_hull_meV_per_atom": 77, "magnetic_order": "none"}, "notes_on_the_results": {"notes": ["The free electrons' plasma energy is 3.77 eV (4.3 across c and 2.2 along c). The plasmon is given for light polarised across c, where the crystal conducts best. That polarisation's ε₁ first rises through zero at 0.98 eV, but with an ε₂ of 26 that is too damped to count as a plasmon. The lowest zero that is sharp, or has little loss, is the plasmon at 16.43 eV.", "Up to 8 eV, the mean ε₂ of the transitions between bands has a local peak of 24 at 2.4 eV. For light polarised across c, the ε₂ of the transitions between bands is already over 1 at 0.3 eV, the lowest energy that is looked at, so no onset is given. A clear window, in which it stays under 1 just above the plasmon, is looked for only where the plasmon lies under 5 eV.", "The absorption of a small sphere of it in water has no strong, clear peak between 0.5 and 5 eV, but rises to 41 μm² per μm³ by 5 eV. The sphere's plasmon needs ε₁ near −3.5 and a small ε₂.", "From 0.3 eV, the lowest energy that is looked at, to 0.98 eV, ε₁ is negative for one polarisation and positive for another, and that is the widest of several such stretches. But to count as hyperbolic it has to be larger in size than ε₂ in both, and no such range is 0.05 eV wide. Within that stretch it comes nearest at 0.82 eV, where ε is −9.5 + 26i across c and 8.5 + 25i along c."]}, "run_times": {"this_property": ["r²SCAN single point with independent-particle optics (6 atoms, 432 k-points, 102 bands, k·p interpolation between the k-points): 2.1 min on 4 vCPUs (Intel Xeon)."]}}